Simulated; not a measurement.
{"material": "amorphous SiO₂/largely crystalline HfO₂ with an oxide layer of 50% Ba and 50% Tl, at 10.9×10¹⁴ cations/cm²", "family": "thinner and thicker dipole layers between amorphous silica and largely crystalline hafnia", "design": {"dopant": "Tl", "codopant": "Ba", "share": 50, "cations": 12}, "added_cations_1e14_per_cm2": {"Ba": 5.44, "Tl": 5.44}, "method": "Learned potentials made this structure. NEP89 quenched the two films, and PET-MAD relaxed them, and then, with every mass set to 25 u, melted the middle of the stack at 5000 K, held it at 3200 K for 4.5 ps, cooled it to 1400 K in 9 ps and then to 100 K, and relaxed it. r²SCAN at 500 eV (PAW, Γ point, dipole correction) then relaxed it for up to 12 steps, towards 0.12 eV/Å. Atoms tagged 0 stayed where the potentials put them, and those tagged 2 moved as one body. The undoped stacks' and crystalline oxides' values were calculated beforehand in the DFT code, with the same PAW files. A threshold shift is the vacuum step of a blank, which is the same stack with a layer of HfO₂, less this stack's. The blank's layer has as many cations as this one. What HSE06 adds to the blank is taken from a blank with eight. No cell was tested for whether bonds still join the silica to the hafnia.", "check_against_measurements": "At this dose the method failed its check. With La, Al and Y, mean shifts from the blank were 0.37 V off, where predicting no shift gives 0.29, though the three came out in the measured order. From the stack with no layer, which wasn't the check's zero, they were 0.20 V off. The measured values were interpolated or scaled from other doses, and the other elements and quantities are unchecked at this one. No measured shift was compared for Ba. No measured shift was compared for Tl.", "limits": "There is no silicon channel, gate metal or fixed charge, and the layer was put at the interface by hand. The potentials have no explicit long-range electrostatics. PET-MAD's energies favour large dipoles more than r²SCAN's do, so it probably exaggerates differences between layers. The slab's free faces can set its gap. The melt's height is fixed by an assumed volume for each oxide, which the added thickness mostly repeats.", "note": "This is one small glass. Its step scatters from glass to glass by 0.6 to 1.2 V, depending on the layer, so only the mean of many is a prediction. A state's shares are as the DFT code divides it among the atoms, and another division would give other shares.", "zero_of_the_shifts": "The blank only adds HfO₂ to HfO₂, which should shift nothing, yet its vacuum step lies 0.41 ± 0.05 V from that of the stack with no layer, for an unknown cause. So the zero of these shifts is unsure by about that much, and those from the blank were mostly more negative than the measured ones.", "threshold_shift_of_all_cells_V": {"mean": -1.543, "standard_error": 0.081, "cells": 124, "mean_from_the_stack_with_no_layer": -1.138}, "r2SCAN": {"vacuum_step_hafnia_less_silica_eV": -1.346, "slab_gap_eV": 2.982, "highest_filled_state_shares": {"O": 0.9, "Si": 0.05, "Hf": 0.0, "Tl": 0.02, "Ba": 0.03}, "lowest_empty_state_shares": {"O": 0.3, "Si": 0.01, "Hf": 0.05, "Tl": 0.61, "Ba": 0.04}, "threshold_shift_V": -0.724, "largest_force_left_eV_per_angstrom": 0.043, "dopants": {"Ba": {"effective_coordination_number": 5.12, "oxygen_bond_angstrom": 2.694, "share_of_its_oxygens_on_Si": 0.52, "share_of_its_oxygens_on_Hf": 0.48}, "Tl": {"effective_coordination_number": 3.43, "oxygen_bond_angstrom": 2.566, "share_of_its_oxygens_on_Si": 0.45, "share_of_its_oxygens_on_Hf": 0.6}}, "Si_O_Si_bridges": 43, "oxygens_on_one_Si": 10, "O_O_bonds": 0}, "structure_from_the_learned_potentials": {"cell_angstrom": [10.5, 10.5, 31.0], "elements": "O O O Si O O Si Si O O O O O O Si O O Si Si O O O Si O O Si Si Si Si O O O Si Si O O O O O O O O O Si O Si O O O O O O Si Si Si O Si O Si O Si O O Si O Si Si O O O O O O O Hf Hf O O O Hf O O O Hf O Hf Hf O O O O Hf O Hf O O Hf O Hf O Hf O O Hf O Hf O O O O O O Hf O O O O Hf Hf Hf O O O O O Hf O Hf O O O Hf Hf Hf O O Hf O Hf O O O O O Tl Tl Ba O O Ba Tl Tl O Ba O Tl Ba Ba O Ba O Tl O O O", "tags": "010101000100110001111001111100000010100001110011001100111000000011110011212111122111122221111111211112222122122221112211222111121211211221221121111111111111111111111", "positions_angstrom": [[1.491, 1.993, 8.884], [2.946, 1.731, 13.135], [9.067, 2.102, 5.378], [8.327, 8.902, 10.599], [9.126, 8.83, 7.536], [6.898, 3.732, 12.025], [10.117, 4.784, 8.26], [3.852, 3.66, 6.547], [1.049, 8.034, 7.602], [4.882, 8.312, 10.436], [8.272, 7.332, 5.535], [5.706, 0.946, 8.105], [7.203, 1.92, 10.078], [0.346, 10.185, 8.823], [5.2, 6.271, 7.162], [8.322, 10.027, 5.34], [3.523, 3.583, 8.107], [1.394, 0.543, 9.682], [3.347, 5.495, 13.826], [2.117, 5.257, 14.786], [9.026, 2.056, 12.104], [2.605, 4.09, 5.635], [10.39, 8.672, 8.538], [3.58, 4.281, 12.695], [3.211, 6.803, 12.757], [9.917, 0.715, 12.042], [7.414, 2.25, 11.733], [0.86, 4.72, 10.91], [1.323, 4.971, 6.009], [8.034, 4.657, 5.732], [4.728, 7.453, 6.156], [4.507, 6.543, 8.609], [7.152, 0.854, 8.856], [3.943, 8.838, 6.452], [2.457, 7.498, 10.209], [4.949, 4.838, 6.457], [10.079, 4.68, 9.886], [9.481, 3.463, 7.556], [6.614, 1.457, 5.659], [8.233, 0.871, 7.637], [0.058, 4.29, 5.27], [7.405, 9.882, 9.617], [8.973, 9.946, 11.695], [3.816, 7.938, 9.336], [1.112, 4.947, 7.637], [1.286, 8.006, 5.99], [0.646, 0.928, 11.081], [2.119, 4.576, 9.918], [4.82, 10.1, 6.025], [6.773, 6.34, 7.423], [1.146, 3.523, 11.993], [9.641, 8.145, 9.884], [9.26, 3.594, 5.938], [5.319, 1.043, 6.515], [2.599, 3.127, 9.323], [7.559, 7.8, 11.473], [2.716, 2.98, 12.179], [9.29, 6.03, 7.62], [9.034, 8.709, 5.911], [0.013, 8.662, 5.262], [8.076, 6.075, 6.539], [2.578, 8.879, 5.601], [1.52, 6.485, 5.512], [8.101, 0.973, 6.014], [3.366, 2.587, 10.689], [1.994, 7.31, 11.757], [0.606, 9.182, 13.835], [1.341, 8.619, 12.471], [3.565, 8.89, 8.03], [4.25, 2.17, 6.119], [2.75, 10.345, 9.976], [10.491, 0.231, 13.527], [6.849, 5.498, 25.032], [8.378, 9.276, 17.436], [4.137, 5.735, 25.132], [1.54, 7.355, 20.414], [8.238, 7.998, 20.534], [0.868, 0.145, 21.602], [6.078, 7.514, 18.096], [4.254, 1.832, 25.171], [8.161, 0.383, 25.174], [4.8, 5.57, 14.56], [6.774, 3.676, 21.726], [6.129, 3.455, 18.025], [8.16, 5.287, 20.014], [6.919, 7.425, 24.346], [1.355, 3.691, 23.563], [5.216, 7.448, 25.565], [10.435, 3.615, 25.151], [8.354, 0.132, 20.065], [3.429, 9.901, 17.634], [9.703, 9.51, 21.218], [4.998, 2.091, 17.142], [5.856, 6.333, 16.213], [4.851, 4.88, 18.342], [2.227, 3.422, 21.67], [9.512, 9.205, 24.967], [3.676, 8.096, 20.399], [4.125, 1.043, 18.643], [4.041, 7.303, 16.472], [7.253, 1.882, 20.818], [7.978, 8.183, 25.738], [8.264, 6.308, 23.201], [9.128, 5.235, 24.726], [5.644, 2.082, 23.738], [1.606, 1.905, 20.617], [2.668, 2.242, 24.09], [4.848, 5.522, 23.317], [6.971, 7.404, 15.127], [2.283, 5.148, 24.569], [2.932, 0.124, 25.331], [8.436, 9.139, 23.257], [6.339, 4.004, 23.584], [3.369, 0.599, 20.609], [3.3, 9.685, 22.984], [10.422, 5.196, 23.058], [10.211, 6.895, 25.212], [4.127, 9.062, 24.801], [7.29, 8.905, 18.979], [4.497, 9.693, 21.356], [4.585, 3.782, 25.646], [5.445, 0.143, 25.292], [7.972, 3.422, 24.63], [9.877, 8.272, 14.335], [6.928, 4.58, 16.522], [9.125, 6.324, 21.375], [6.118, 0.37, 21.677], [9.339, 1.927, 24.508], [7.946, 2.838, 18.91], [0.16, 0.477, 25.119], [2.32, 6.97, 18.559], [9.559, 4.235, 19.122], [6.781, 0.242, 23.666], [4.061, 8.153, 18.308], [10.4, 2.651, 19.994], [2.83, 7.475, 25.027], [1.641, 0.346, 23.598], [5.542, 2.225, 19.711], [1.247, 6.952, 23.82], [5.752, 8.896, 23.398], [0.328, 2.003, 23.087], [2.278, 6.551, 22.089], [0.789, 8.921, 23.934], [8.215, 1.461, 22.713], [9.681, 0.848, 17.979], [1.734, 1.524, 15.167], [4.188, 4.963, 20.885], [0.85, 6.132, 11.71], [0.231, 5.742, 20.126], [2.488, 4.618, 17.193], [8.796, 6.351, 13.148], [9.086, 3.878, 15.457], [5.449, 9.779, 19.317], [4.634, 0.124, 11.388], [1.612, 9.382, 15.081], [5.576, 2.889, 14.264], [5.729, 5.922, 11.193], [7.683, 9.662, 14.429], [6.675, 1.135, 12.656], [0.165, 7.796, 16.977], [0.306, 8.852, 19.645], [3.967, 9.178, 14.984], [2.502, 2.223, 18.82], [10.222, 4.793, 17.371], [0.011, 7.73, 21.916]]}, "structure_after_r2SCAN": {"cell_angstrom": [10.5, 10.5, 31.0], "elements": "O O O Si O O Si Si O O O O O O Si O O Si Si O O O Si O O Si Si Si Si O O O Si Si O O O O O O O O O Si O Si O O O O O O Si Si Si O Si O Si O Si O O Si O Si Si O O O O O O O Hf Hf O O O Hf O O O Hf O Hf Hf O O O O Hf O Hf O O Hf O Hf O Hf O O Hf O Hf O O O O O O Hf O O O O Hf Hf Hf O O O O O Hf O Hf O O O Hf Hf Hf O O Hf O Hf O O O O O Tl Tl Ba O O Ba Tl Tl O Ba O Tl Ba Ba O Ba O Tl O O O", "tags": "010101000100110001111001111100000010100001110011001100111000000011110011212111122111122221111111211112222122122221112211222111121211211221221121111111111111111111111", "positions_angstrom": [[1.491, 1.993, 8.884], [3.06, 1.903, 13.15], [9.067, 2.102, 5.378], [8.361, 8.972, 10.603], [9.126, 8.83, 7.536], [7.005, 3.846, 11.89], [10.117, 4.784, 8.26], [3.852, 3.66, 6.547], [1.049, 8.034, 7.602], [4.899, 8.344, 10.413], [8.272, 7.332, 5.535], [5.706, 0.946, 8.105], [7.248, 1.983, 9.999], [0.36, 10.169, 8.881], [5.2, 6.271, 7.162], [8.322, 10.027, 5.34], [3.523, 3.583, 8.107], [1.449, 0.547, 9.672], [3.4, 5.648, 13.668], [2.133, 5.381, 14.568], [9.115, 2.182, 11.959], [2.605, 4.09, 5.635], [10.39, 8.672, 8.538], [3.653, 4.44, 12.538], [3.251, 6.968, 12.65], [9.992, 0.836, 11.968], [7.498, 2.357, 11.62], [0.869, 4.781, 10.905], [1.323, 4.971, 6.009], [8.034, 4.657, 5.732], [4.728, 7.453, 6.156], [4.507, 6.543, 8.609], [7.152, 0.854, 8.856], [3.943, 8.838, 6.452], [2.44, 7.56, 10.138], [4.949, 4.838, 6.457], [10.08, 4.709, 9.887], [9.481, 3.463, 7.556], [6.614, 1.457, 5.659], [8.233, 0.871, 7.637], [0.058, 4.29, 5.27], [7.39, 9.9, 9.623], [9.066, 10.073, 11.584], [3.829, 7.953, 9.324], [1.112, 4.947, 7.637], [1.286, 8.006, 5.99], [0.793, 0.983, 11.096], [2.105, 4.6, 9.889], [4.82, 10.1, 6.025], [6.773, 6.34, 7.423], [1.19, 3.606, 12.003], [9.613, 8.14, 9.871], [9.26, 3.594, 5.938], [5.319, 1.043, 6.515], [2.583, 3.144, 9.313], [7.585, 7.954, 11.562], [2.775, 3.1, 12.146], [9.29, 6.03, 7.62], [9.034, 8.709, 5.911], [0.013, 8.662, 5.262], [8.076, 6.075, 6.539], [2.578, 8.879, 5.601], [1.52, 6.485, 5.512], [8.101, 0.973, 6.014], [3.378, 2.629, 10.665], [1.991, 7.408, 11.687], [0.635, 9.322, 13.731], [1.34, 8.737, 12.364], [3.565, 8.89, 8.03], [4.25, 2.17, 6.119], [2.829, 10.38, 9.911], [10.511, 0.371, 13.47], [6.891, 6.026, 24.644], [8.366, 9.711, 17.085], [4.179, 6.264, 24.744], [1.619, 7.842, 20.065], [8.333, 8.465, 20.164], [0.916, 0.667, 21.218], [6.136, 7.932, 17.839], [4.296, 2.361, 24.784], [8.203, 0.912, 24.786], [4.827, 5.737, 14.442], [6.776, 4.184, 21.337], [6.262, 3.814, 17.656], [8.226, 5.751, 19.661], [6.96, 7.954, 23.958], [1.397, 4.22, 23.175], [5.257, 7.976, 25.177], [10.477, 4.144, 24.763], [8.4, 0.595, 19.713], [3.539, 10.331, 17.239], [9.775, 9.996, 20.849], [5.192, 2.404, 16.781], [5.902, 6.591, 16.033], [5.016, 5.307, 17.848], [2.316, 3.927, 21.274], [9.553, 9.734, 24.579], [3.744, 8.566, 20.061], [4.226, 1.458, 18.274], [4.124, 7.661, 16.183], [7.305, 2.374, 20.459], [8.019, 8.712, 25.351], [8.306, 6.836, 22.813], [9.169, 5.763, 24.338], [5.686, 2.61, 23.351], [1.725, 2.4, 20.222], [2.71, 2.77, 23.702], [4.889, 6.051, 22.929], [7.04, 7.624, 14.909], [2.325, 5.676, 24.181], [2.974, 0.653, 24.943], [8.478, 9.667, 22.869], [6.381, 4.532, 23.196], [3.432, 1.064, 20.236], [3.332, 10.199, 22.604], [10.454, 5.701, 22.659], [10.252, 7.423, 24.824], [4.168, 9.59, 24.413], [7.334, 9.374, 18.659], [4.555, 10.172, 21.006], [4.626, 4.311, 25.258], [5.487, 0.671, 24.904], [8.014, 3.951, 24.242], [9.895, 8.432, 14.229], [7.126, 4.894, 16.197], [9.201, 6.79, 21.004], [6.154, 0.888, 21.307], [9.38, 2.455, 24.121], [8.049, 3.266, 18.603], [0.201, 1.006, 24.731], [2.422, 7.379, 18.251], [9.622, 4.713, 18.74], [6.823, 0.771, 23.278], [4.132, 8.586, 17.965], [10.561, 3.151, 19.523], [2.872, 8.004, 24.639], [1.682, 0.874, 23.21], [5.597, 2.692, 19.351], [1.289, 7.481, 23.432], [5.794, 9.425, 23.01], [0.365, 2.538, 22.699], [2.342, 7.021, 21.726], [0.831, 9.45, 23.547], [8.262, 2.0, 22.332], [9.768, 1.258, 17.641], [1.782, 1.691, 15.128], [4.296, 5.472, 20.464], [0.873, 6.211, 11.666], [0.29, 6.244, 19.71], [2.518, 5.021, 16.955], [8.718, 6.53, 13.266], [9.257, 4.005, 15.138], [5.498, 10.244, 18.978], [4.69, 0.199, 11.342], [1.659, 9.509, 14.958], [5.673, 3.092, 14.086], [5.839, 6.023, 11.138], [7.727, 9.917, 14.306], [6.761, 1.249, 12.544], [0.081, 8.041, 16.792], [0.384, 9.344, 19.281], [3.987, 9.464, 14.678], [2.634, 2.685, 18.426], [10.245, 5.278, 16.992], [0.084, 8.214, 21.554]]}, "run_times": ["melt and quench of 2 cells with the learned potential PET-MAD, 64 runs (165 atoms): 3,746 to 5,618 s each on 4 vCPUs (AMD EPYC).", "r²SCAN relaxation, 124 runs (165 atoms): 135 to 843 s each on 16 vCPUs (AMD EPYC, Intel Xeon).", "HSE06 single point, 4 runs (165 atoms): 507 to 550 s each on 16 vCPUs (AMD EPYC)."]}